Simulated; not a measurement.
{"formula": "K2AgCdCl5", "space_group": "Cmc2_1", "property": "orbital make-up of the electronic states", "method": {"name": "r²SCAN+rVV10, with Löwdin's projections of the states", "program": "our DFT code", "known_error": "In our tests on 61 crystals, our DFT code and VASP agreed within 0.05 eV on a centre and 1 point on a share nine times in ten, but another choice of orbitals often changes a share by 10 to 60% of itself, and typically moves a centre by 0.1 eV, or by 0.3 for an early metal's d and 0.7 for a metal's p."}, "notes": ["Our DFT code projects the states on free atoms' orbitals, made orthogonal by Löwdin's method, and our own script averages over energy, so counts and shares are approximate.", "A shell's centre is the mean energy of the middle 80% of its filled states, over all its element's atoms, and its marks are the means around their 10% and 90% points. Its count includes its share of the bonds, so a formally empty shell has one too.", "In our tests against measurement (in arXiv:1505.05245 and arXiv:2007.11150), r²SCAN put the d states of Zn and Cd 1.6 to 3.2 eV too high.", "Energies are from the valence-band top, and states are counted down to −12 eV, or −17 for K 3p, Cd 4d and Cl 3p. A shell may have gaps between its marks, so its centre is a mean and needn't be a level. Weight in a distant band can pull a mark far out, and the centre too.", "The shares of the highest filled and the lowest empty state are means over any states that are degenerate with them. Those within 0.3 eV can differ, since a flatter band nearby can outweigh that state.", "The remaining notes are on the crystal's structure and ground state.", "r²SCAN+rVV10 puts Cu's and Ag's filled d levels too high, so such a compound's gap is typically 1 to 2 eV too narrow, and can close."], "caution": "Some of these results are doubtful; see the notes after them.", "values": {"filled_shells": {"K 3p": {"electrons_per_atom": 6.0, "centre_eV": -12.37, "lower_mark_eV": -12.5, "upper_mark_eV": -12.2}, "Ag 4d": {"electrons_per_atom": 9.9, "centre_eV": -1.84, "lower_mark_eV": -3.6, "upper_mark_eV": -0.5}, "Cd 4d": {"electrons_per_atom": 10.0, "centre_eV": -7.74, "lower_mark_eV": -7.9, "upper_mark_eV": -7.4}, "Cl 3p": {"electrons_per_atom": 5.7, "centre_eV": -2.52, "lower_mark_eV": -4.0, "upper_mark_eV": -1.1}}, "shares_within_0.3_eV_of_the_valence_band_top_percent": {"Ag 4d": 50, "Cl 3p": 48, "the rest": 2}, "shares_within_0.3_eV_of_the_conduction_band_bottom_percent": {"Cl 3p": 13, "Ag 4d": 1, "the rest": 86}, "shares_of_the_highest_filled_state_percent": {"Cl 3p": 52, "Ag 4d": 47, "the rest": 1}, "shares_of_the_lowest_empty_state_percent": {"Cl 3p": 10, "Ag 4d": 1, "the rest": 89}}, "structure": {"cell": {"a": 4.038, "b": 17.599, "c": 12.905}, "sites": [["K", "4a", 0, 0.1064, 0], ["K", "4a", 0, 0.1342, 0.3829], ["Ag", "4a", 0, 0.4773, 0.2313], ["Cd", "4a", 0, 0.2116, 0.6722], ["Cl", "4a", 0, 0.0665, 0.6283], ["Cl", "4a", 0, 0.2792, 0.0336], ["Cl", "4a", 0, 0.3061, 0.3074], ["Cl", "4a", 0, 0.3584, 0.6878], ["Cl", "4a", 0, 0.4932, 0.9176]], "relaxed_in": "r²SCAN+rVV10", "starting_structure": "a calculated one from the Alexandria database"}, "ground_state": {"method": "r²SCAN+rVV10", "program": "our DFT code", "energy_above_hull_meV_per_atom": 18, "magnetic_order": "none"}, "notes_on_the_results": {"notes": ["The highest energy at which K 3p holds most of the states is −12.13 eV, and the next band begins 4.15 eV above that.", "The rest of the states lies in shells that aren't named, such as most elements' outer s, or in no orbital, as between the atoms. At the conduction-band bottom it is so large that the named shells are a poor description. Most metals' empty p shells aren't projected on, so their neighbours' counts and shares take in part of that weight.", "The remaining notes are on the crystal's structure and ground state.", "The crystal's relaxation moved far from the starting structure."]}, "run_times": {"this_property": ["Our DFT code, r²SCAN+rVV10 single point with density of states (18 atoms, 147 k-points, 980-point k-mesh for the density of states): 2.4 min on 16 vCPUs (Intel Xeon)."]}}